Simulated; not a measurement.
{"formula": "MoCrB2", "space_group": "I4_1md", "property": "plasma frequency and Fermi velocity", "method": {"name": "r²SCAN", "program": "The DFT code and BoltzTraP2 26.3.1", "known_error": "In our tests on 28 metals, its plasma frequencies missed the measured ones by 13% in the median and were mostly too high, most of all in the magnets Fe and FeSn, at 1.7 and 2.6 times the measured."}, "notes": ["BoltzTraP2 interpolated the bands from 1036 irreducible k-points. The sums over the Fermi surface are at 300 K, without spin–orbit coupling, averaged over magnetic domains. The plasma frequency is Drude's, unscreened. All electrons are taken to have one mean free path λ, which isn't calculated. Correlations that make electrons heavier are left out.", "These are the figures of the magnetic order that is given, and can change much with that order.", "The remaining notes are on the crystal's structure and ground state.", "r²SCAN puts the magnetic metals Cr, Fe and Co too low in energy beside many of their compounds, so one that has been made can seem unstable, most of all where that element is among its competing phases.", "r²SCAN can give a metal moments that are too large, or that the real one lacks, and can choose the wrong order."], "structure": {"cell": {"a": 3.037, "c": 16.335}, "sites": [["Mo", "4a", 0, 0, 0], ["Cr", "4a", 0, 0, 0.394], ["B", "4a", 0, 0, 0.5446], ["B", "4a", 0, 0, 0.8565]], "relaxed_in": "r²SCAN", "starting_structure": "a calculated one from the Open Quantum Materials Database"}, "values": {"plasma_frequency_eV": 2.63, "rms_fermi_velocity_1e5_m_per_s": 2.28, "resistivity_times_mean_free_path_1e-16_ohm_m2": 17.5, "lowest_plasma_frequency_eV": 2.59, "highest_plasma_frequency_eV": 2.71, "resistivity_times_mean_free_path_along_best_axis_1e-16_ohm_m2": 17.1, "resistivity_times_mean_free_path_along_worst_axis_1e-16_ohm_m2": 17.7}, "ground_state": {"method": "r²SCAN", "program": "dft", "energy_above_hull_meV_per_atom": 29, "magnetic_order": "antiferromagnetic"}, "notes_on_the_results": {"notes": ["The plasma frequency is 2.59 eV in the ab plane and 2.71 along c, with a root mean square of 2.63. On their own k-mesh, these sums have 0.48 states per eV and atom at the Fermi level.", "The resistivity times λ is 17.7 × 10⁻¹⁶ Ω m² in the ab plane and 17.1 along c, with a harmonic mean of 17.5."]}, "run_times": {"this_property": ["r²SCAN single point with band energies, 6 runs (16 atoms, 576 k-points, spin-polarised): from 34 s (bands at 153 k-points) to 77 s (bands at 320 k-points) on 16 vCPUs (AMD EPYC), summing to 5.4 min.", "BoltzTraP2, band interpolation and Boltzmann transport, 3 runs (16 atoms, 16 bands): from 5 s (153 irreducible k-points) to 13 s (1,036 irreducible k-points) on 4 vCPUs (AMD EPYC), summing to 24 s.", "Together these used 88 vCPU-minutes."]}}